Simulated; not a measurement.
{"formula": "Na2MgPb", "space_group": "P6_3/mmc", "property": "surface energy and work function", "of": {"face": "(0 0 0 1)", "termination": "Na, with MgPb at 1.72 Å beneath it as cut"}, "method": {"name": "r²SCAN on a slab", "program": "dft", "known_error": "In our r²SCAN tests, work functions were 0.2 eV too low on average and up to 0.7 (37 faces of 16 crystals), and five elements' mean surface energies within 21% of measurement; compounds' are untested."}, "notes": ["The surface stress is rough: in our test on one face of a metal, it went from 0.8 to 1.9 N/m with the mesh and the thickness.", "The cut breaks 13.3 Na–Na (3.36 Å) and 8.9 Na–Pb (3.35 Å) bonds per nm², for the two new faces together.", "The slab is bare and stoichiometric. A learned potential (PET-OMat) chose its cut and starting positions, from which r²SCAN relaxed it. A reconstruction may have been missed, and no other thickness was tried.", "The values leave out spin–orbit coupling."], "caution": "Some of these results are doubtful; see the notes after them.", "values": {"surface_energy_J_per_m2": 0.24, "work_function_eV": 2.25, "tensile_surface_stress_averaged_over_directions_N_per_m": 0.3, "outer_atoms_move_out_from_slab_middle_A": {"Na": -0.07}}, "structure": {"cell": {"a": 5.094, "c": 10.13}, "sites": [["Na", "4f", "1/3", "2/3", 0.5803], ["Mg", "2b", 0, 0, 0.25], ["Pb", "2c", "1/3", "2/3", 0.25]], "relaxed_in": "r²SCAN", "starting_structure": "a measured one from the Crystallography Open Database", "slab": {"atoms": 16, "thickness_A": 20.3, "surface_cell": {"a": 5.09, "b": 5.09, "gamma": 120.0}}}, "ground_state": {"method": "r²SCAN", "program": "dft", "energy_above_hull_meV_per_atom": 0, "magnetic_order": "none"}, "notes_on_the_results": {"notes": ["The atoms of so soft a crystal can stay where the learned potential left them, with forces under the limit, so the outer atoms' moves are unsure.", "The remaining notes are on the crystal's structure and ground state.", "An estimate puts this formula's other structure higher. It rests on a stored DFT result in the DFT code's r²SCAN+rVV10, shifted by a fit to the scale of the DFT code's r²SCAN. Only the shift depends on a structure that a learned potential relaxed.", "The ground state's bands, in r²SCAN, touch or overlap only slightly, and that functional can close a real gap."]}, "run_times": {"this_property": ["The learned potential PET-OMat, first guess at the structure, which DFT may not use (8 atoms): 9 s on 4 vCPUs (AMD EPYC).", "The learned potential PET-OMat, screening and relaxations of candidate slabs, 3 runs (at most 112 atoms): from 46 s (1 face) to 4.7 min (13 faces) on 16 vCPUs (AMD EPYC), summing to 6.4 min.", "r²SCAN relaxation in a fixed cell, 3 runs (cell with vacuum): from 8 s (16 atoms, 64 k-points, 3 steps) to 47 s (24 atoms, 32 k-points, 5 steps) on 16 vCPUs (AMD EPYC), summing to 89 s.", "r²SCAN single point, 3 runs (cell with vacuum): from 10 s (16 atoms, 121 k-points) to 37 s (24 atoms, 55 k-points) on 16 vCPUs (AMD EPYC), summing to 74 s.", "r²SCAN single point, 3 runs (8 atoms): from 10 s (847 k-points) to 56 s (935 k-points) on 4 vCPUs (AMD EPYC), summing to 2.0 min.", "Together these used 2.6 vCPU-hours.", "These runs were for 3 cuts of its faces together."]}}